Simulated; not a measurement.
{"title": "A matched pair for the selective deposition of Mo: MoO₂Cl₂, with SiMe₃(NMe₂) as the inhibitor, on TiN(100) and on HfO₂", "precursor": "MoO₂Cl₂ [dichlorodioxomolybdenum]", "inhibitor": "SiMe₃(NMe₂) [(dimethylamino)trimethylsilane]", "co-reactant": "H₂ [hydrogen]", "series": ["Selective deposition: MoO₂Cl₂ [dichlorodioxomolybdenum], after SiMe₃(NMe₂) [(dimethylamino)trimethylsilane], on two surfaces. The first is each member in turn, and the second is amorphous HfO₂ with 6.7 OH per nm²", "Selective deposition: each precursor, after SiMe₃(NMe₂) [(dimethylamino)trimethylsilane], on two surfaces. The first is bare TiN(100), and the second is amorphous HfO₂ with 6.7 OH per nm²", "Selective deposition: MoO₂Cl₂ [dichlorodioxomolybdenum], after each inhibitor, on two surfaces. The first is bare TiN(100), and the second is amorphous HfO₂ with 6.7 OH per nm²"], "method": "Plane-wave PAW DFT, on periodic slabs. Learned potentials quenched any glass and proposed the poses and paths, and r²SCAN+rVV10 refined the lowest, so it gives the structures, bond lengths and charges. The other functionals' energies are single points on those structures, with hybrids only where the slab has a gap. A lower pose or path may exist, and only a few sorts of first reaction were searched. On a layer those were up to three sorts at what is left of the surface, and one attack on the inhibitor.", "known_errors": "Such calculations failed our test of whether they predict a measured selectivity. A kinetic rule, which we fixed beforehand, turned their energies into a call of growth on one surface, on the other, or with no selectivity. It was right for 22 of 50 published cases (44%), where always saying “no selectivity” is right for 25. Of the 25 selective cases it got 6 and had 3 backwards, and it called 9 of the other 25 selective. Where all the functionals agreed it was right for 19 of 38. On 24 further cases it got 11, as does that same guess. This tests the slabs, the energies and that rule together, and says nothing of any one energy's accuracy. The simpler comparisons of rates that are given here weren't tested themselves, and neither they nor the methods' agreement should be read as a forecast of whether or where a film grows. Each surface is one small, ideal patch, which is taken to stay as it is. A rate is that of the most reactive site that was found, however scarce, so a face with few such sites can seem as reactive as one with many. Steps, grain boundaries, dirt, later reactions, the precursor's decomposition in the gas and the growth of nuclei are left out, so a ratio of first steps' rates isn't a film's selectivity. This method's transition states missed our check against measurements: r²SCAN+rVV10 put 18 of 19, mostly of small molecules on silicon and metals, lower against the gas than experiments do, and was off by 0.38 eV on average (76% of their mean size, or 3.7 decades in a rate at 250 °C), and rev-vdW-DF2 by 0.30 eV (59%). A second check judged r²SCAN+rVV10's mean errors by pass marks that we fixed beforehand. Its measurements are mostly of small molecules, and its desorptions mostly of weakly bound ones, near 200 K. The 55 free-energy barriers to desorption from metals were 22% off, mostly too high, which passes, but is no better than guessing one value for all (rev-vdW-DF2 was 30% off, mostly too low, and misses). Without Au and Ag r²SCAN+rVV10's error is 32%, which would miss. The 31 on bare oxides and graphite were 18% off, which passes (rev-vdW-DF2 was 29% off, and misses). The 20 prefactors of desorption were 1.5 decades off, mostly too high, which only just passes, but is no better than guessing one value for all. The 16 free-energy barriers to a first reaction on metals were 26% off, mostly too low, which misses (rev-vdW-DF2 was 26% off, mostly too low, and misses). The 14 free-energy barriers to a layer's decomposition on metals were 51% off, mostly too high, which misses, and is no better than guessing one value for all (rev-vdW-DF2 was 50% off, and misses). The worst was four times too high, in a perfect layer that left its fragments no free site, and 3 more layers gave no value. The 10 chances that a precursor reacts at a collision were 4.2 decades off, too high in 8, which misses, and is no better than guessing one value for all (rev-vdW-DF2 was 4.0 decades off, too high in 8, and misses). About half of those references are our estimates from the dose that saturates a face, whereas the calculation is for its best site. The 12 chances that H₂ or CH₄ reacts at a collision with a metal were 1.6 decades off, too high in 12, which passes (rev-vdW-DF2 was 1.0 decades off, too high in 10, and passes). The 43 full layers' densities were 27% off, which misses. On metals the outcome was right for 42 of 43 molecules that react on heating, and 18 of 27 that leave whole, which misses. Another 5 of its slowest cases hadn't ended. No rate was checked for a precursor of Mo, Ru or Hf, on a native oxide, or for any precursor on a layer. ", "definitions": "Energies are electronic ones, in eV, with no zero-point term. A binding energy, a top and a reaction energy count from the surface and the molecule apart, and are negative where they lie lower. A reaction's top is its highest saddle, or what stands in for one, and its products may lie higher still. Its barrier is that top above the whole molecule's bound state, as it's given. No barrier was searched between that state and the gas or a path's start, so the desorption barrier is taken as the binding's size. A reaction's values are those of the site where its path was followed, and its product may lie lower at another. A table of the fastest reaction's rates takes each method's own fastest at each temperature. But on a layer each reaction's way in from the gas was followed too, and gives the top where it's the harder step. A layer's loss counts from the intact layer, with any co-reactant apart. It's that of one of the better-held molecules, so a weaker one may go sooner, and the last ones later. A method that has no value for it is given r²SCAN+rVV10's in the fates. Those and the uptakes are a freshly dosed layer's, before any co-reactant. A star marks what is bound to the surface, and ·H a molecule or ligand that has taken up a hydrogen.", "rates": {"about": "Rates are by transition-state theory, from each named method's energies on r²SCAN+rVV10's structures, with a value for each temperature. The spread is the range of the methods' logarithms. rev-vdW-DF2 and optB88-vdW are close kin, so their agreement shows little. Gases are ideal, with their translation, rigid rotation, symmetry number and spin. Calculated vibrations are r²SCAN+rVV10's harmonic ones, of the whole molecule and of the surface's light atoms that it engages. A small imaginary one counts as real, and any under 50 cm⁻¹ is raised to that. Vibrations from the clean face are r²SCAN+rVV10's harmonic ones for the same sort of state without the inhibitor, so they leave out any entropy that crowding takes. Estimated vibrations come from a rule of ours, which turns a gas's rigid motions into soft vibrations and is fitted to calculated ones, so their prefactors are only typical ones. On 919 calculated states, most of them outside that fit, it misses the free energy's thermal part by 12% on average (about 13-fold in a rate at 280 °C), and by far more with bulky ligands, so it's shifted to match a like calculated state where there is one. Every site is taken to cover 0.2 nm², to match the calculated one, to ignore its neighbours and to trap each molecule that strikes it while it's empty. Desorption follows from that by detailed balance. “At once” marks a constant over kT/h, about 10¹³ s⁻¹, where this theory fails and no spread is given. A reaction's rate is how fast an unreacted site is converted for good, if that were its only reaction. A product can fall back until its by-product leaves, or until a further step uses it up, which is assumed to take a second. Only the time that a site spends unreacted is counted, so a rate can exceed that step's. A layer's group that leaves as a molecule counts as lost only once it's in the gas. An H atom that splits off an arriving molecule on a metal is assumed not to return. The rate includes the wait for a molecule, so it can't exceed the collisions, and methods that all reach that limit may still differ on the barrier. Tunnelling, other conformers and a weakly bound molecule's free gliding are left out, so the spread isn't the whole error. These are single steps on an ideal face, and not rates of growth.", "celsius": [250, 400, 550], "pressures_Pa": {"precursor": 10, "inhibitor": 100, "co-reactant": 100}}, "surfaces": {"TiN(100)": {"is": "bare TiN(100)", "work_function_eV": {"r²SCAN+rVV10": 2.79}}, "HfO₂": {"is": "amorphous HfO₂ with 6.7 OH per nm²", "note": "This is one patch of 1.2 nm² of one glass, whose sites differ from each other and from other patches'.", "slab's_band_edges_from_the_vacuum_eV": {"r²SCAN+rVV10": {"highest_filled": -5.69, "lowest_empty": -1.4}, "HSE06-D3(BJ)": {"highest_filled": -6.39, "lowest_empty": -1.07}}}}, "precursor_on_the_clean_surfaces": {"TiN(100)": {"cell": "1.16 nm², 104 atoms before the gas, 3×3 k-points and 540 eV", "whole_molecule": {"held_by": "2 bonds between its O and the face's Ti, 1 bond between its Mo and the face's N and 2 bonds between its Cl and the face's Ti", "shortest_distances_Å": {"its O to the face's Ti": 1.91, "its Mo to the face's N": 2.03, "its Cl to the face's Ti": 2.45}, "its_most_stretched_bond": "Mo–Cl, by 13%", "bader_charge_of_the_bound_molecule_e": -1.6, "binding_energy_eV": {"r²SCAN+rVV10": -4.87, "rev-vdW-DF2": -4.16, "optB88-vdW": -4.36, "spread": "0.71 eV (15%)"}, "vibrations": "calculated", "desorption": {"log10_prefactor_per_second_at_400_C": 18.5, "log10_rate_constant_per_second": {"r²SCAN+rVV10": [-27.1, -16.9, -10.5], "rev-vdW-DF2": [-20.3, -11.6, -6.1], "optB88-vdW": [-22.2, -13.1, -7.4], "spread": [6.8, 5.3, 4.4]}}}, "fastest_reaction_by_r²SCAN+rVV10_at_400_C": {"equation": "MoO₂Cl₂ → MoO₂Cl* + Cl*", "doubts": ["Some of these results are doubtful; see the notes after them."], "sort": "scission of its Mo–Cl bond", "lengths_at_its_top_Å": {"Mo–Cl, parting": 4.0}, "bader_charge_of_the_gas's_atoms_at_its_end_e": -1.69, "barrier_eV": {"r²SCAN+rVV10": 0.91, "rev-vdW-DF2": 0.9, "optB88-vdW": 0.88, "spread": "0.03 eV (3%)"}, "reaction_energy_eV": {"r²SCAN+rVV10": -4.26, "rev-vdW-DF2": -3.53, "optB88-vdW": -3.77, "spread": "0.73 eV (17%)"}, "vibrations": "calculated", "log10_prefactor_per_second_at_400_C": 12.6, "notes_on_the_results": {"doubts": ["By r²SCAN+rVV10 at 400 °C its product mostly falls back, so its rate rests on the assumed further step, and would be higher if that is quicker."]}}, "log10_rate_of_the_fastest_reaction_per_site_per_second": {"r²SCAN+rVV10": [-5.3, -4.0, -3.2], "rev-vdW-DF2": [-5.5, -4.2, -3.3], "optB88-vdW": [-5.2, -3.9, -3.1], "spread": [0.3, 0.3, 0.2]}}, "HfO₂": {"cell": "1.19 nm², 105 atoms before the gas, 1×1 k-points and 540 eV", "doubts": ["Some of these results are doubtful; see the notes after them."], "whole_molecule": {"held_by": "2 bonds between its Mo and the face's O, 1 bond between its O and the face's Hf, 1 hydrogen bond between its Cl and the face's H and 1 hydrogen bond between its O and the face's H", "shortest_distances_Å": {"its Mo to the face's O": 2.07, "its O to the face's Hf": 2.21, "its Cl to the face's H": 2.14}, "its_most_stretched_bond": "Mo–Cl, by 9%", "bader_charge_of_the_bound_molecule_e": -0.22, "binding_energy_eV": {"r²SCAN+rVV10": -1.92, "rev-vdW-DF2": -1.5, "optB88-vdW": -1.7, "HSE06-D3(BJ)": -1.88, "ωB97M-V": -1.86, "spread": "0.42 eV (22%)"}, "vibrations": "calculated", "desorption": {"log10_prefactor_per_second_at_400_C": 18.1, "log10_rate_constant_per_second": {"r²SCAN+rVV10": [0.8, 4.7, 7.1], "rev-vdW-DF2": [4.8, 7.8, 9.7], "optB88-vdW": [3.0, 6.4, 8.5], "HSE06-D3(BJ)": [1.3, 5.0, 7.4], "ωB97M-V": [1.4, 5.1, 7.5], "spread": [4.0, 3.1, 2.6]}}}, "fastest_reaction_by_r²SCAN+rVV10_at_400_C": {"equation": "O–H* + MoO₂Cl₂ → O–MoO₂Cl* + HCl", "doubts": ["Some of these results are doubtful; see the notes after them."], "sort": "exchange of its Cl with the face's O–H", "lengths_at_its_top_Å": {"O–H, parting": 1.37, "H–Cl, forming": 1.44, "Mo–O, forming": 1.89}, "barrier_eV": {"r²SCAN+rVV10": 0.59, "rev-vdW-DF2": 0.48, "optB88-vdW": 0.54, "HSE06-D3(BJ)": 0.46, "ωB97M-V": 0.71, "spread": "0.25 eV (42%)"}, "reaction_energy_with_the_by_product_in_the_gas_eV": {"r²SCAN+rVV10": -1.02, "rev-vdW-DF2": -0.77, "optB88-vdW": -0.89, "HSE06-D3(BJ)": -1.1, "ωB97M-V": -1.01, "spread": "0.33 eV (32%)"}, "the_same_with_the_product_settled_to_a_lower_form_which_the_rates_do_not_use_eV": {"r²SCAN+rVV10": -1.22, "rev-vdW-DF2": -0.93, "optB88-vdW": -1.05, "HSE06-D3(BJ)": -1.31, "ωB97M-V": -1.21, "spread": "0.38 eV (31%)"}, "desorption_barrier_of_the_by_product_eV": {"r²SCAN+rVV10": 0.36, "rev-vdW-DF2": 0.33, "optB88-vdW": 0.36, "HSE06-D3(BJ)": 0.38, "ωB97M-V": 0.28, "spread": "0.10 eV (28%)"}, "vibrations": "calculated", "log10_prefactor_per_second_at_400_C": 12.4, "notes_on_the_results": {"doubts": ["An approximate top stands in for its transition state, so its rate is rough.", "Its top is a saddle that a separate search of ours found, and wasn't converged again here."]}}, "log10_rate_of_the_fastest_reaction_per_site_per_second": {"r²SCAN+rVV10": [4.2, 4.2, 4.1], "rev-vdW-DF2": [4.2, 4.2, 4.0], "optB88-vdW": [4.2, 4.2, 4.1], "HSE06-D3(BJ)": [4.2, 4.2, 4.1], "ωB97M-V": [4.2, 4.2, 4.1], "spread": [0.0, 0.0, 0.1]}, "other_reactions": [{"equation": "MoO₂Cl₂ → MoO₂Cl* + Cl*", "doubts": ["Some of these results are doubtful; see the notes after them."], "r²SCAN+rVV10": {"reaction_energy_eV": -1.87}, "notes_on_the_results": {"doubts": ["At 400 °C its product mostly falls back.", "One of its bonds parts where no saddle was located, so its saddle is that of another stage.", "Its saddle is very loose, or another motion's."]}}, {"equation": "O–H* + MoO₂Cl₂ → O–MoOCl₂(OH)*", "doubts": ["Some of these results are doubtful; see the notes after them."], "r²SCAN+rVV10": {"reaction_energy_eV": -1.96}, "notes_on_the_results": {"doubts": ["At 400 °C its product mostly falls back.", "Its reaction energy is that of a lower form of the product, to which no way was calculated."]}}], "notes_on_the_results": {"doubts": ["D3's coefficients for Mo switch near these structures, by a step of about 0.09 eV for each such atom, so HSE06-D3(BJ)'s values are less sure."]}}}, "inhibitor_on_the_clean_surfaces": {"TiN(100)": {"cell": "1.16 nm², 104 atoms before the gas, 3×3 k-points and 510 eV", "whole_molecule": {"held_by": "1 bond between its N and the face's Ti", "shortest_distances_Å": {"its N to the face's Ti": 2.53}, "its_most_stretched_bond": "Si–N, by 3%", "bader_charge_of_the_bound_molecule_e": -0.07, "binding_energy_eV": {"r²SCAN+rVV10": -1.21, "rev-vdW-DF2": -0.98, "optB88-vdW": -1.16, "spread": "0.23 eV (19%)"}, "vibrations": "calculated", "desorption": {"log10_prefactor_per_second_at_400_C": 19.1, "log10_rate_constant_per_second": {"r²SCAN+rVV10": [8.7, 11.0, 12.5], "rev-vdW-DF2": [10.9, 12.7, "at once"], "optB88-vdW": [9.2, 11.4, 12.8], "spread": [2.2, 1.7, null]}}}, "fastest_reaction_by_r²SCAN+rVV10_at_400_C": {"equation": "SiMe₃(NMe₂) → C₅H₁₄NSi* + H*, by C–H scission, on the face's metal atoms", "doubts": ["Some of these results are doubtful; see the notes after them."], "sort": "scission of one of its C–H bonds on the face's metal atoms", "lengths_at_its_top_Å": {"C–H, parting": 1.67}, "bader_charge_of_the_gas's_atoms_at_its_end_e": -1.1, "barrier_eV": {"r²SCAN+rVV10": 1.55, "rev-vdW-DF2": 1.55, "optB88-vdW": 1.56, "spread": "0.01 eV (1%)"}, "top_eV": {"r²SCAN+rVV10": 0.33, "rev-vdW-DF2": 0.57, "optB88-vdW": 0.41, "spread": "0.24 eV (73%)"}, "vibrations": "calculated", "log10_prefactor_per_second_at_400_C": 12.4, "notes_on_the_results": {"doubts": ["By r²SCAN+rVV10 at 400 °C its H could return within a second, so its rate holds only if that H is carried off."]}}, "log10_rate_of_the_fastest_reaction_per_site_per_second": {"r²SCAN+rVV10": [-4.5, -3.9, -3.4], "rev-vdW-DF2": [-6.7, -5.6, -4.9], "optB88-vdW": [-5.1, -4.4, -3.9], "spread": [2.2, 1.7, 1.5]}, "other_reactions": [{"equation": "SiMe₃(NMe₂) → C₅H₁₄NSi* + H*, by C–H scission, with the H going to the face's N", "r²SCAN+rVV10": {"top_eV": -0.11}, "notes_on_the_results": {"doubts": ["At 400 °C its product mostly falls back."]}}, {"equation": "SiMe₃(NMe₂) → SiMe₃* + NMe₂*", "r²SCAN+rVV10": {"top_eV": 0.04}, "notes_on_the_results": {"doubts": ["At 400 °C its product mostly falls back."]}}]}, "HfO₂": {"cell": "1.19 nm², 105 atoms before the gas, 1×1 k-points and 540 eV", "whole_molecule": {"held_by": "1 bond between its N and the face's Hf", "shortest_distances_Å": {"its N to the face's Hf": 2.73}, "its_most_stretched_bond": "Si–N, by 4%", "bader_charge_of_the_bound_molecule_e": 0.02, "binding_energy_eV": {"r²SCAN+rVV10": -1.17, "rev-vdW-DF2": -0.89, "optB88-vdW": -1.18, "HSE06-D3(BJ)": -1.27, "ωB97M-V": -1.31, "spread": "0.42 eV (36%)"}, "vibrations": "calculated", "desorption": {"log10_prefactor_per_second_at_400_C": 19.1, "log10_rate_constant_per_second": {"r²SCAN+rVV10": [9.3, 11.5, 12.9], "rev-vdW-DF2": [12.1, "at once", "at once"], "optB88-vdW": [9.3, 11.5, 12.8], "HSE06-D3(BJ)": [8.4, 10.8, 12.3], "ωB97M-V": [8.0, 10.5, 12.0], "spread": [4.1, null, null]}}}, "fastest_reaction_by_r²SCAN+rVV10_at_400_C": {"equation": "O–H* + SiMe₃(NMe₂) → O–SiMe₃* + HNMe₂", "sort": "exchange of its NMe₂ with the face's O–H", "lengths_at_its_top_Å": {"O–H, parting": 1.67, "H–N, forming": 1.04, "Si–O, forming": 1.85}, "barrier_eV": {"r²SCAN+rVV10": 0.76, "rev-vdW-DF2": 0.59, "optB88-vdW": 0.73, "HSE06-D3(BJ)": 0.84, "ωB97M-V": 0.98, "spread": "0.39 eV (51%)"}, "top_eV": {"r²SCAN+rVV10": -0.41, "rev-vdW-DF2": -0.29, "optB88-vdW": -0.45, "HSE06-D3(BJ)": -0.43, "ωB97M-V": -0.33, "spread": "0.16 eV (39%)"}, "reaction_energy_with_the_by_product_in_the_gas_eV": {"r²SCAN+rVV10": -0.96, "rev-vdW-DF2": -0.85, "optB88-vdW": -0.94, "HSE06-D3(BJ)": -1.02, "ωB97M-V": -0.95, "spread": "0.17 eV (18%)"}, "desorption_barrier_of_the_by_product_eV": {"r²SCAN+rVV10": 0.95, "rev-vdW-DF2": 0.84, "optB88-vdW": 1.01, "HSE06-D3(BJ)": 0.97, "ωB97M-V": 0.93, "spread": "0.17 eV (18%)"}, "vibrations": "calculated", "log10_prefactor_per_second_at_400_C": 11.7}, "log10_rate_of_the_fastest_reaction_per_site_per_second": {"r²SCAN+rVV10": [0.4, -0.3, -0.6], "rev-vdW-DF2": [-0.8, -1.1, -1.4], "optB88-vdW": [0.7, 0.0, -0.4], "HSE06-D3(BJ)": [0.5, -0.1, -0.5], "ωB97M-V": [-0.4, -0.9, -1.1], "spread": [1.5, 1.1, 1.0]}, "other_reactions": [{"equation": "SiMe₃(NMe₂) → SiMe₃* + NMe₂*, with further changes of bonds", "doubts": ["Some of these results are doubtful; see the notes after them."], "r²SCAN+rVV10": {"top_eV": 0.26}, "notes_on_the_results": {"doubts": ["Bonds other than its own changed too, and the energies include that.", "Its reaction energy is that of a lower form of the product, to which no way was calculated."]}}]}}, "inhibitor_layers": {"TiN(100)": {"form": "a layer of SiC₅H₁₄N from SiMe₃(NMe₂), held by C–Ti and N–Ti bonds (SiMe₃(NMe₂) → SiC₅H₁₄N* + ½ H₂)", "doubts": ["Some of these results are doubtful; see the notes after them."], "molecules_in_the_cell": 4, "molecules_per_nm2": 2.2, "height_Å": 5.5, "bonds_to_the_face": {"C–Ti": {"for_each_molecule": 1.0, "mean_Å": 2.22}, "N–Ti": {"for_each_molecule": 1.0, "mean_Å": 2.41}}, "share_of_the_face_hidden_from_above": 0.92, "widest_opening_from_above_Å": 1.5, "widest_opening_with_one_missing_Å": 5.3, "energy_of_adding_the_first_eV": {"r²SCAN+rVV10": -0.99, "rev-vdW-DF2": -0.67, "optB88-vdW": -0.88, "spread": "0.32 eV (32%)"}, "notes_on_the_results": {"doubts": ["By r²SCAN+rVV10 this form wouldn't be taken up in 100 s at 100 Pa and then stay for a second, between 100 and 300 °C, so the layer may not form.", "The program warned of the cell with 1 molecule (density in vacuum).", "The program warned of the cell with 2 molecules (density in vacuum).", "The program warned of the cell with 3 molecules (density in vacuum).", "The program warned of the cell with 4 molecules (density in vacuum).", "The program warned of the cell with 5 molecules (density in vacuum).", "The program warned of the layer with a hole (density in vacuum)."]}}, "HfO₂": {"height_Å": 3.5, "bonds_to_the_face": {"Si–O": {"for_each_molecule": 1.0, "mean_Å": 1.66}}, "share_of_the_face_hidden_from_above": 0.76, "widest_opening_from_above_Å": 3.5, "widest_opening_with_one_missing_Å": 5.1, "face's_protons_left_in_the_cell": {"O–H": 5}, "energy_of_adding_the_first_eV": {"r²SCAN+rVV10": -1.02, "rev-vdW-DF2": -0.89, "optB88-vdW": -1.01, "HSE06-D3(BJ)": -1.08, "ωB97M-V": -1.03, "spread": "0.19 eV (19%)"}, "loss_by_heat": {"equation": "C₃H₉OSi* + H* → C₃H₁₀OSi", "top_eV": {"r²SCAN+rVV10": 0.8, "rev-vdW-DF2": 0.73, "optB88-vdW": 0.74, "HSE06-D3(BJ)": 0.8, "ωB97M-V": 0.88, "spread": "0.15 eV (19%)"}, "note": "In r²SCAN+rVV10 its top is crossed far faster than this, and the rate is set by the escape of what leaves.", "reaction_energy_with_the_by_product_adsorbed_eV": {"r²SCAN+rVV10": 0.79, "rev-vdW-DF2": 0.72, "optB88-vdW": 0.72, "HSE06-D3(BJ)": 0.78, "ωB97M-V": 0.82, "spread": "0.10 eV (13%)"}, "reaction_energy_with_the_by_product_in_the_gas_eV": {"r²SCAN+rVV10": 2.28, "rev-vdW-DF2": 2.02, "optB88-vdW": 2.25, "HSE06-D3(BJ)": 2.31, "ωB97M-V": 2.36, "spread": "0.34 eV (15%)"}, "vibrations": "calculated", "log10_rate_per_molecule_per_second": {"r²SCAN+rVV10": [-2.8, 1.8, 4.7], "rev-vdW-DF2": [-0.3, 3.8, 6.3], "optB88-vdW": [2.0, 4.9], "HSE06-D3(BJ)": [-3.1, 1.6, 4.5], "ωB97M-V": [-3.6, 1.2, 4.2]}}, "loss_by_H₂": {"equation": "C₃H₉OSi* + H₂ → C₃H₁₀OSi + H*", "top_eV": {"r²SCAN+rVV10": 1.52, "rev-vdW-DF2": 1.53, "optB88-vdW": 1.58, "HSE06-D3(BJ)": 1.52, "ωB97M-V": 1.61, "spread": "0.09 eV (6%)"}, "reaction_energy_with_the_by_product_in_the_gas_eV": {"r²SCAN+rVV10": 2.01, "rev-vdW-DF2": 1.93, "optB88-vdW": 2.15, "HSE06-D3(BJ)": 1.98, "ωB97M-V": 1.98, "spread": "0.22 eV (11%)"}, "vibrations": "calculated", "log10_rate_per_molecule_per_second": {"r²SCAN+rVV10": [-12.2, -8.9, -6.7], "rev-vdW-DF2": [-12.3, -8.9, -6.8], "optB88-vdW": [-12.9, -9.3, -7.1], "HSE06-D3(BJ)": [-12.2, -8.8, -6.7], "ωB97M-V": [-13.1, -9.6, -7.3], "spread": [0.9, 0.8, 0.6]}}}}, "precursor_on_a_full_layer": {"TiN(100)": "It wasn't calculated, since this layer isn't shown to stay at any of these temperatures, by any of the methods.", "HfO₂": {"note": "These take the layer as given, though r²SCAN+rVV10 doesn't show it to stay at 400 or 550 °C.", "cell": "1.19 nm², with 141 atoms in the slab and its layer, 1×1 k-points and a cutoff of 540 eV", "not_searched": ["The clean face's reaction O–H* + MoO₂Cl₂ → O–MoOCl₂(OH)* wasn't searched here."], "whole_molecule": {"held_by": "bonding of its Mo to the face's O and hydrogen bonding of its O to the face's H", "shortest_distances_Å": {"its O to the face's H": 1.75, "its Mo to the face's O": 2.07}, "height_of_its_Mo_above_the_undisturbed_layer's_highest_heavy_atom_Å": -3.2, "bader_charge_of_the_bound_molecule_e": -0.25, "binding_energy_eV": {"r²SCAN+rVV10": -1.19, "rev-vdW-DF2": -0.83, "optB88-vdW": -1.09, "HSE06-D3(BJ)": -1.43, "spread": "0.60 eV (50%)"}, "vibrations": "estimated", "desorption": {"log10_prefactor_per_second_at_400_C": 17.8, "log10_rate_constant_per_second": {"r²SCAN+rVV10": [6.8, 9.2, 10.8], "rev-vdW-DF2": [10.3, 12.0, 13.0], "optB88-vdW": [7.7, 10.0, 11.4], "HSE06-D3(BJ)": [4.5, 7.5, 9.4], "spread": [5.8, 4.5, 3.6]}}}, "fastest_reaction_by_r²SCAN+rVV10_at_400_C": {"equation": "O–H* + MoO₂Cl₂ → O–MoO₂Cl* + HCl", "doubts": ["Some of these results are doubtful; see the notes after them."], "sort": "exchange of its Cl with the face's O–H", "lengths_at_its_top_Å": {"O–H, parting": 2.22, "H–Cl, forming": 1.3, "Mo–O, forming": 1.89}, "barrier_eV": {"r²SCAN+rVV10": 0.88, "rev-vdW-DF2": 0.82, "optB88-vdW": 0.8, "HSE06-D3(BJ)": 0.85, "spread": "0.08 eV (9%)"}, "top_eV": {"r²SCAN+rVV10": -0.32, "rev-vdW-DF2": -0.01, "optB88-vdW": -0.29, "HSE06-D3(BJ)": -0.58, "spread": "0.57 eV (178%)"}, "reaction_energy_with_the_by_product_in_the_gas_eV": {"r²SCAN+rVV10": -0.33, "rev-vdW-DF2": -0.16, "optB88-vdW": -0.36, "HSE06-D3(BJ)": -0.64, "spread": "0.48 eV (145%)"}, "vibrations": "calculated and from the clean face and estimated", "log10_prefactor_per_second_at_400_C": 13.2, "notes_on_the_results": {"doubts": ["Its saddle wasn't followed down to the reactants and the products.", "In the learned potential its products didn't keep the equation's bonds while they lay together on the surface, so only their energy apart is given.", "Other bonds changed too, or an inhibitor was pushed up, and the energies include that."]}}, "log10_rate_of_the_fastest_reaction_per_site_per_second": {"r²SCAN+rVV10": [2.2, 1.5, 1.2], "rev-vdW-DF2": [-0.8, -0.8, -0.7], "optB88-vdW": [1.9, 1.3, 1.0], "HSE06-D3(BJ)": [4.0, 3.4, 2.7], "spread": [4.8, 4.2, 3.4]}, "other_reactions": [{"equation": "MoO₂Cl₂ → MoO₂Cl* + Cl*", "doubts": ["Some of these results are doubtful; see the notes after them."], "r²SCAN+rVV10": {"top_eV": 0.03}, "notes_on_the_results": {"doubts": ["At 400 °C its product mostly falls back.", "Other bonds changed too, or an inhibitor was pushed up, and the energies include that."]}}, {"equation": "O–[C₃H₉Si]* + MoO₂Cl₂ → O–MoOCl₂(O[C₃H₉Si])*, where the inhibitor's group is in square brackets", "doubts": ["Some of these results are doubtful; see the notes after them."], "r²SCAN+rVV10": {"top_eV": 0.26}, "notes_on_the_results": {"doubts": ["At 400 °C its product mostly falls back.", "Its saddle wasn't followed down to the reactants and the products."]}}]}}, "precursor_on_a_layer_with_one_molecule_missing": {"TiN(100)": "It wasn't calculated, since this layer isn't shown to stay at any of these temperatures, by any of the methods.", "HfO₂": {"note": "These take the layer as given, though r²SCAN+rVV10 doesn't show it to stay at 400 or 550 °C.", "cell": "1.19 nm², with 129 atoms in the slab and its layer, 1×1 k-points and a cutoff of 540 eV", "doubts": ["Some of these results are doubtful; see the notes after them."], "not_searched": ["The clean face's reaction O–H* + MoO₂Cl₂ → O–MoOCl₂(OH)* wasn't searched here."], "whole_molecule": {"held_by": "bonding of its Mo to the face's O, bonding of its O to the face's Hf and hydrogen bonding of its Cl to the face's H", "shortest_distances_Å": {"its Mo to the face's O": 2.08, "its O to the face's Hf": 2.37}, "height_of_its_Mo_above_the_undisturbed_layer's_highest_heavy_atom_Å": -3.4, "bader_charge_of_the_bound_molecule_e": -0.22, "binding_energy_eV": {"r²SCAN+rVV10": -1.61, "rev-vdW-DF2": -1.21, "optB88-vdW": -1.47, "HSE06-D3(BJ)": -1.74, "spread": "0.53 eV (33%)"}, "vibrations": "estimated", "desorption": {"log10_prefactor_per_second_at_400_C": 18.7, "log10_rate_constant_per_second": {"r²SCAN+rVV10": [3.4, 6.8, 9.0], "rev-vdW-DF2": [7.2, 9.8, 11.4], "optB88-vdW": [4.7, 7.8, 9.8], "HSE06-D3(BJ)": [2.1, 5.8, 8.1], "spread": [5.1, 4.0, 3.3]}}}, "fastest_reaction_by_r²SCAN+rVV10_at_400_C": {"equation": "O–H* + MoO₂Cl₂ → O–MoO₂Cl* + HCl", "sort": "exchange of its Cl with the face's O–H", "lengths_at_its_top_Å": {"O–H, parting": 1.11, "H–Cl, forming": 1.7, "Mo–O, forming": 1.92}, "barrier_eV": {"r²SCAN+rVV10": 0.75, "rev-vdW-DF2": 0.68, "optB88-vdW": 0.69, "HSE06-D3(BJ)": 0.73, "spread": "0.07 eV (9%)"}, "top_eV": {"r²SCAN+rVV10": -0.85, "rev-vdW-DF2": -0.54, "optB88-vdW": -0.78, "HSE06-D3(BJ)": -1.02, "spread": "0.48 eV (56%)"}, "reaction_energy_with_the_by_product_in_the_gas_eV": {"r²SCAN+rVV10": -0.74, "rev-vdW-DF2": -0.57, "optB88-vdW": -0.72, "HSE06-D3(BJ)": -0.94, "spread": "0.37 eV (50%)"}, "desorption_barrier_of_the_by_product_eV": {"r²SCAN+rVV10": 0.41, "rev-vdW-DF2": 0.37, "optB88-vdW": 0.47, "HSE06-D3(BJ)": 0.44, "spread": "0.10 eV (24%)"}, "vibrations": "calculated and from the clean face and estimated", "log10_prefactor_per_second_at_400_C": 13.2}, "log10_rate_of_the_fastest_reaction_per_site_per_second": {"r²SCAN+rVV10": [4.2, 4.1, 3.6], "rev-vdW-DF2": [3.6, 2.5, 1.8], "optB88-vdW": [4.2, 3.9, 3.2], "HSE06-D3(BJ)": [4.2, 4.2, 4.0], "spread": [0.6, 1.7, 2.2]}, "other_reactions": [{"equation": "MoO₂Cl₂ → MoO₂Cl* + Cl*", "doubts": ["Some of these results are doubtful; see the notes after them."], "notes_on_the_results": {"doubts": ["Its top is a constrained structure, and no saddle.", "At 400 °C its product mostly falls back.", "No top was located before its product, and none is given. A constrained structure beyond that product stands in for one in its rates, which would be about the same without it.", "Other bonds changed too, or an inhibitor was pushed up, and the energies include that."]}}, {"equation": "O–[C₃H₉Si]* + MoO₂Cl₂ → O–MoOCl₂(O[C₃H₉Si])*, where the inhibitor's group is in square brackets", "r²SCAN+rVV10": {"top_eV": 0.53, "reaction_energy_eV": -1.46}}], "notes_on_the_results": {"doubts": ["D3's coefficients for Mo switch near these structures, by a step of about 0.12 eV for each such atom, so HSE06-D3(BJ)'s values are less sure."]}}}, "comparison": {"about": "These are calculated steps on ideal slabs, and no forecast of whether or where a film grows, even where the methods agree. A rule that we built on such steps called 22 of 50 published cases of selective deposition rightly (44%), where always saying “no selectivity” gets 25. What follows comes from the same states as the rates above. The precursor's uptake is how often an empty site gains it for at least a second. Where the bound molecule stays that long, every collision is assumed to count, less any that a calculated saddle before that state turns back. Otherwise it's the collisions times the chance of its likeliest reaction that leaves its central atom there. It has a range where a product can fall back or carry that atom off, or where the whole molecule, if it ignored its neighbours, would fill most sites but leaves within a second, as the further step that uses that state up takes a second or no time. Where r²SCAN+rVV10 has a by-product leave within that second, its calculated exit is the further step, and gives no range. By our own criterion the inhibitor stays where a lone molecule takes the layer's form within 100 s at 100 Pa, and then can't return to the gas within a second. A form that loses an H to a metal, or an acidic one to a bare metallic nitride's N or a metal's adsorbed O (whose hop to the metal is assumed), stays instead unless it's over 0.2 eV uphill in free energy, with that H adsorbed or gone as H₂ at 0.1 Pa, and always where we lack the H's energy. The layer is then taken to be complete, unless heat removes one of its molecules, or takes one over the top of a scission on a metal (other than a β hydrogen's), within a second, which may only thin it, and the precursor then has no rate. Nor has it where a form that wouldn't last crosses such a top, or loses one of two fragments other than H, sooner than it returns to the gas. Otherwise, where no form stays the surface is taken to be clean, though a few molecules may still break there, and where only another form does, whose layer wasn't calculated, the precursor has no rate. A layer is full by our own cut-off on what a further molecule gains, and a missing molecule's site is as it was before the inhibitor came. Further bonds, cross-links and reactions of a molecule's leftover ligands are left out, and only a few sorts of loss were searched. A form that has given off a by-product is assumed not to return, though on a hydroxylated oxide it might, by taking a neighbouring OH's proton.", "the_inhibitor's_fate": {"TiN(100)": {"r²SCAN+rVV10": ["reacts too slowly to stay", "reacts too slowly to stay", "reacts too slowly to stay"], "rev-vdW-DF2": ["reacts too slowly to stay", "doesn't stay", "doesn't stay"], "optB88-vdW": ["reacts too slowly to stay", "reacts too slowly to stay", "doesn't stay"]}, "HfO₂": {"r²SCAN+rVV10": ["stays", "thins or decomposes", "thins or decomposes"], "rev-vdW-DF2": ["stays", "thins or decomposes", "thins or decomposes"], "optB88-vdW": ["stays", "thins or decomposes", "thins or decomposes"], "HSE06-D3(BJ)": ["stays", "thins or decomposes", "thins or decomposes"], "ωB97M-V": ["stays", "thins or decomposes", "thins or decomposes"]}}, "log10_of_the_precursor's_uptake_on_TiN(100)_over_that_on_HfO₂": {"without the inhibitor": {"r²SCAN+rVV10": [0.0, 0.0, 0.0], "rev-vdW-DF2": [0.0, 0.0, 0.1], "optB88-vdW": [0.0, 0.0, 0.0], "spread": [0.0, 0.0, 0.1]}}, "at_400_C": {"the inhibitor": "By r²SCAN+rVV10, on TiN(100) the inhibitor reacts too slowly to stay, and on HfO₂ it thins or decomposes. On TiN(100) the inhibitor would react in about 10^3.9 s, so a longer dose or a slightly lower barrier would leave some of it. On HfO₂ heat removes a better-held molecule of the layer in about 10^-2 s (C₃H₉OSi* + H* → C₃H₁₀OSi, +2.3 eV). What that leaves can differ from the calculated gap.", "without the inhibitor": "By r²SCAN+rVV10, on TiN(100) the precursor binds by 4.9 eV and stays, and is assumed to be taken up at every collision, which is an upper limit, as any barrier on its way in is left out. On HfO₂ the precursor is taken up by reacting (O–H* + MoO₂Cl₂ → O–MoO₂Cl* + HCl), at very roughly 10^4 s⁻¹. On HfO₂ the top is approximate, so the rate is rough. Its calculated uptake is within tenfold on the two by all 3 methods. It's over 1 s⁻¹ on both by all 3 methods."}}}